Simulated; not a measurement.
{"step": "Al(N(CH3)2)I2* → AlI2* + N(CH3)2*", "face": "θ-CuAl₂(001)", "about": "Part of a network of reactions for the thermal atomic layer deposition of CuAl2 on itself. The slab was cut from the crystal at rev-vdW-DF2's lattice (a = 6.044, c = 4.870 Å), and is 7.1 Å thick, with its lowest 55% of atoms held and Al outermost. In rev-vdW-DF2 it had the lowest surface energy of 29 endings of 9 low-index faces that aren't polar, each in its smallest cell, at chemical potentials midway between those of the film's equilibria with its two neighbouring solids. In rev-vdW-DF2's tests of this slab with Cl, CO and an adatom, a finer k-mesh than the energies' moved an energy of adsorption by up to 0.07 eV (5.8%), a wider cell (where the site was the same) by 0.02 eV (1.8%), and more held layers by 0.10 eV (8.0%), where the percentages are of those energies' mean size. The film is taken to be this form of the crystal, though it may grow in another, or be amorphous.", "method": "Plane-wave PAW DFT in our DFT code. rev-vdW-DF2 made the structures and vibrations, from starts that learned potentials proposed, and r²SCAN+rVV10, optB88-vdW and RPBE are single points on those structures. optB88-vdW is close kin to rev-vdW-DF2, so their agreement shows little, and RPBE has no dispersion, so it binds large fragments too weakly. A star marks what is adsorbed. Each fragment is alone in its cell on a clean face, where a film that grows is crowded and rough. Energies are electronic, with no zero-point energy unless they say so. The slab is Al64Cu24, with its lowest 48 atoms held, in a cell of 1.46 nm² by 25 Å, with a dipole correction. Its k-mesh is 3×3 for structures and 3×3 for energies, which are extrapolated from a Gaussian smearing of 0.2 eV. Each energy had a search for lower electronic states. rev-vdW-DF2's also tested for a magnet, and the other methods have spin only where it found one. Wavenumbers are with the slab held still, so by the reduced mass the stretch of a bond to one of its atoms is too low, by up to about half where that atom is much the lighter. Reactants and products are each at their lowest found, and apart, from runs that aren't among those timed here. Free molecules and solids were relaxed in rev-vdW-DF2 too, in cells and meshes of their own, and each method has one cutoff for them and the slab. Atoms count as bonded within 1.22 times the sum of their covalent radii plus 0.1 Å, and hollows of different stacking aren't told apart.", "search": "The learned potential PET-MAD began 18 scans and 40 guesses with the bonds half made, and refined the lowest, which it also tried at 24 other places. Another learned potential climbed from 32 copies of the lowest tops. DFT tried 4 of the lowest paths, and a lower one may exist. Moves between sites and conformers are taken to be faster than the step. One calculator jumped between all these structures, which is the likely cause of any warning on its trajectory's energy.", "known_errors": ["Against 15 barriers of small molecules on Ru, Rh, Ir and NiAl, derived from measurements (three are those of functionals that match molecular beams, one of them RPBE), the mean absolute error was 0.41 eV (46% of the mean size) in rev-vdW-DF2, 0.50 (55%) in r²SCAN+rVV10, 0.35 (39%) in optB88-vdW and 0.16 (18%) in RPBE. On average rev-vdW-DF2 put the 7 from the gas 0.56 eV (77%) too low, the 5 splittings on the surface 0.29 eV (31%) too low and the 3 recombinations 0.28 eV (22%) too high. In rev-vdW-DF2, 29 differences between them of over 0.2 eV (0.87 on average) were 58% off, and 86% had the right sign. So rev-vdW-DF2 missed our pass mark (0.2 eV and 25%, with differences under 50% off and 85% right in sign). RPBE met it. Trends between faces are barely tested. No measured case had a halogen, a precursor or a large ligand, or was on Mo or a silicide.", "In all 26 whole reactions that were checked against tabulated enthalpies (of metal halides, carbonyls and RuO₄), all four methods put the way from the gaseous precursor to the film too far uphill, by a mean 1.6 to 1.9 eV a molecule (47% to 57% of the mean size). Their spread doesn't show this error, and how it's shared among the steps is unknown.", "A random 162 steps were searched again on PET-MAD alone, about three times as hard and from another seed. In rev-vdW-DF2 its top was over 0.1 eV lower (about 14% of a typical barrier) in 24, and that much higher in 11. Only 10 of the lower ones were converged saddles that lead to the products, and those were at most 0.5 eV lower.", "As a test of the program alone, VASP made r²SCAN+rVV10 single points on the same structures for 1099 steps of smaller fragments without spin. Its barriers differed from our DFT code's by a mean 0.004 eV (0.6% of their mean size), and by at most 0.03."], "outcome": "The top is a saddle that was converged on DFT's forces, with a negative curvature along its mode. DFT relaxations from its two sides gave the structures before and after it. Those could stop at 0.05 eV/Å, so either may be a shelf and no true minimum.", "top_above_the_reactants_eV": {"rev-vdW-DF2": 0.89, "r²SCAN+rVV10": 1.12, "optB88-vdW": 0.88, "RPBE": 0.78, "range": "0.34 eV, 37% of their mean size (0.24 eV without RPBE)"}, "top_above_the_free_molecule_eV": {"rev-vdW-DF2": -1.53, "r²SCAN+rVV10": -1.44, "optB88-vdW": -1.62, "RPBE": -0.37, "range": "1.25 eV, 101% of their mean size (0.18 eV without RPBE)", "signs": "agree"}, "reaction_energy_eV": {"rev-vdW-DF2": 0.29, "r²SCAN+rVV10": 0.28, "optB88-vdW": 0.29, "RPBE": 0.21, "range": "0.08 eV, 30% of their mean size (0.01 eV without RPBE)", "signs": "agree"}, "rates": {"about": "By transition-state theory, at kT/h over the highest in free energy of the top and the two sides, with no tunnelling, diffusion or count of equivalent paths. Where two fragments meet, a constant is per site, and is to be multiplied by both coverages. The adsorbate's atoms vibrate harmonically on a rigid slab, with imaginary modes and those under 50 cm⁻¹ raised to that, which understates the entropy of what is loosely bound.", "°C": [200, 300, 400], "forward": {"rev-vdW-DF2_zero_point_change_to_the_top_eV": -0.06, "rev-vdW-DF2_prefactor_over_the_top_at_300_°C_per_s": "2.0e+13", "log10_rate_constant_per_s": {"rev-vdW-DF2": [4.4, 6.0, 7.1], "r²SCAN+rVV10": [1.9, 4.0, 5.4], "optB88-vdW": [4.5, 6.1, 7.2], "RPBE": [5.6, 7.0, 7.9], "range": [3.7, 3.0, 2.5], "range_without_RPBE": [2.6, 2.1, 1.8]}}, "backward": {"rev-vdW-DF2_zero_point_change_to_the_top_eV": -0.01, "rev-vdW-DF2_prefactor_over_the_top_at_300_°C_per_s": "3.2e+12", "log10_rate_constant_per_s": {"rev-vdW-DF2": [6.2, 7.3, 8.1], "r²SCAN+rVV10": [3.6, 5.2, 6.3], "optB88-vdW": [6.2, 7.3, 8.1], "RPBE": [6.5, 7.6, 8.3], "range": [2.9, 2.4, 2.0], "range_without_RPBE": [2.6, 2.1, 1.8]}}, "from_the_gas": {"about": "Of an ideal gas that is trapped at every collision, and then either leaves or takes this step, on 15 sites a nm².", "collisions_per_site_and_s_at_10_Pa": [4500.0, 4100.0, 3800.0], "log10_chance_per_collision": {"rev-vdW-DF2": [0.0, 0.0, 0.0], "r²SCAN+rVV10": [0.0, 0.0, 0.0], "optB88-vdW": [0.0, 0.0, 0.0], "RPBE": [-1.7, -2.3, -2.6], "range": [1.7, 2.3, 2.6], "range_without_RPBE": [0.0, 0.0, 0.0]}}}, "in_rev-vdW-DF2": {"apart": {"Al(N(CH3)2)I2*": "Al to 2 Al; N to 1 Al; I to 1 Al", "AlI2*": "Al to 2 Al; I to 1 Al (×2)", "N(CH3)2*": "N to 2 Al"}, "along_the_path": {"before": {"eV_against_the_top_on_the_structures_mesh": -0.88, "parting_Al1–N6_Å": 1.96, "bonded": "Al to 3 Al; N to 1 Al; I to 1 Al"}, "top": {"eV_against_the_top_on_the_structures_mesh": 0.0, "parting_Al1–N6_Å": 3.1, "bonded": "Al to 3 Al; N to 1 Al; I to 1 Al"}, "after": {"eV_against_the_top_on_the_structures_mesh": -0.12, "parting_Al1–N6_Å": 4.16, "bonded": "Al to 3 Al; N to 1 Al; I to 1 Al"}}, "at_the_top": {"bonds_to_the_slab_Å": {"Al1–Al(s)": [2.67, 2.69, 2.86], "N6–Al(s)": [1.89], "I12–Al(s)": [3.03]}, "own_bonds_Å": {"C2–N6": 1.46, "N6–C7": 1.46, "Al1–I11": 2.54, "Al1–I12": 2.65}, "bader_charge_e": -1.18, "bader_charges_e": {"Al1": 0.98, "C2": 0.32, "N6": -1.34, "C7": 0.32, "I11": -0.7, "I12": -0.68}, "work_function_eV": {"clean": 4.06, "with_it": 4.46}, "largest_move_of_a_slab_atom_Å": 0.54, "wavenumbers_cm-1": "81i 17 28 37 44 50 78 92 119 151 194 220 253 265 277 329 349 493 907 1030 1064 1105 1115 1205 1380 1403 1408 1422 1430 1445 2795 2833 2920 2927 2976 2978", "structure_Å": "Al1 0.00 0.00 2.20; C2 1.51 3.27 2.88; H3 0.58 3.49 2.33; H4 2.12 4.19 2.91; H5 1.23 3.01 3.92; N6 2.23 2.16 2.25; C7 3.37 1.79 3.08; H8 3.05 1.44 4.07; H9 3.94 0.97 2.61; H10 4.07 2.64 3.23; I11 -1.41 1.09 4.00; I12 2.00 -1.55 3.00; Al(s) 1.83 -0.67 0.10; Al(s) -1.19 -1.50 0.30; Al(s) -0.16 1.33 -0.11; Al(s) 2.60 2.33 0.41"}}, "notes": ["No barrier was sought between the gas and its adsorbed state."], "run_times": ["a search for a fragment's poses with the learned potential PET-MAD (100 atoms): 253 s on 16 vCPUs (AMD EPYC).", "a search for a step's saddles with the learned potential PET-MAD (100 atoms): 1,062 s on 16 vCPUs (AMD EPYC).", "rev-vdW-DF2 search for a saddle and its ends in our DFT code, with the learned potential PET-MAD choosing the steps, 2 runs (100 atoms): 693 to 3,203 s each on 16 vCPUs (AMD EPYC, Intel Xeon).", "rev-vdW-DF2 relaxation of a slab in our DFT code (88 atoms): 45 s on 16 vCPUs (AMD EPYC).", "rev-vdW-DF2 single point on a slab in our DFT code, with a search for lower electronic states, 3 runs (88 to 100 atoms): 29 to 904 s each on 16 vCPUs (AMD EPYC, Intel Xeon).", "r²SCAN+rVV10 single point on a slab in our DFT code, with a search for lower electronic states, 2 runs (88 to 100 atoms): 112 to 169 s each on 16 vCPUs (AMD EPYC).", "optB88-vdW single point on a slab in our DFT code, with a search for lower electronic states, 2 runs (88 to 100 atoms): 32 to 73 s each on 16 vCPUs (AMD EPYC, Intel Xeon).", "RPBE single point on a slab in our DFT code, with a search for lower electronic states, 2 runs (88 to 100 atoms): 34 to 58 s each on 16 vCPUs (AMD EPYC, Intel Xeon).", "searches for saddles and their ends with a learned potential, and not DFT (100 atoms): 20 s on one shared H100.", "rev-vdW-DF2 force constants of an adsorbate by finite differences in our DFT code, 2 runs (100 atoms): 1,008 to 2,153 s each on 16 vCPUs (AMD EPYC, Intel Xeon)."]}